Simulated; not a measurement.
{"formula": "ZnSe", "space_group": "F-43m", "property": "an insulator's quasiparticle gap, with spin–orbit coupling", "method": {"name": "G₀W₀ with spin–orbit coupling, starting from the crystal as relaxed in r²SCAN", "program": "dft", "run_in": "G₀W₀ with spin–orbit coupling", "as_run": ["G₀W₀ from r²SCAN, by the DFT code, on the structure that r²SCAN relaxed in the DFT code, with the screening's full dependence on frequency and without phonons. Each band edge is then moved as spin–orbit coupling moves it in r²SCAN."], "by_quantity": ["band gap, least direct gap: G₀W₀ from r²SCAN, plus r²SCAN's shift by spin–orbit coupling"], "in_general": "One step of many-body perturbation theory corrects the band edges, usually r²SCAN's. With elements beyond Ni, each then moves as spin–orbit coupling moves it in r²SCAN. Excitons and phonons are left out. On 23 heavy-atom crystals it missed measured gaps by 0.2 eV on average and 0.9 at worst, mostly too wide. Beyond those, CsF's was 0.8 too narrow. Copper's filled d levels make gaps about 1 eV too narrow, probably partly because our basis is incomplete. The DFT code calculates the quasiparticle levels, and r²SCAN's with and without the coupling. Our own scripts extrapolate the first in plane waves and k-points, interpolate them onto the crystal's denser bands, and add the coupling's effect.", "caveats": ["No parameter was fitted to measurement, but r²SCAN is G₀W₀'s usual start here because it came nearest to measured gaps in tests, which may have included this crystal."]}, "notes": ["G₀W₀ from r²SCAN, by the DFT code, on the structure that r²SCAN relaxed in the DFT code, with the screening's full dependence on frequency and without phonons. Each band edge is then moved as spin–orbit coupling moves it in r²SCAN."], "values": {"band_gap_by_G₀W₀_plus_r²SCAN's_shift_by_spin–orbit_coupling_in_eV": 2.64, "least_direct_gap_by_G₀W₀_plus_r²SCAN's_shift_by_spin–orbit_coupling_in_eV": 2.64, "excess_of_the_least_direct_gap_over_the_band_gap_by_G₀W₀_plus_r²SCAN's_shift_by_spin–orbit_coupling_in_eV": 0}, "structure": {"cell": {"a": 5.666}, "sites": [["Zn", "4a", 0, 0, 0], ["Se", "4c", 0.25, 0.25, 0.25]], "relaxed_in": "r²SCAN", "starting_structure": "a measured one from the Crystallography Open Database"}, "notes_on_the_results": {"notes": ["Band gap in G₀W₀, with spin–orbit coupling: 2.64 eV, direct, at Γ. Without the coupling the band gap is 2.76 eV. The steps and the error that follow are of that gap.", "In r²SCAN, G₀W₀'s two edge states lie 1.86 eV apart. With bare exact exchange in place of r²SCAN's exchange and correlation they would lie 8.6 eV apart, so screening takes back 5.9 eV. The quasiparticles' weights Z are 0.78 at the top and 0.81 at the bottom.", "Convergence: 125 k-points, with the screening and the empty bands cut off at 100 eV, give an unconverged 2.68 eV. Extrapolating the mesh, from 64 and 125 points, changes that by +0.07 eV. Extrapolating the basis, by runs with harder PAW files and cutoffs of up to 600 eV on a coarser mesh, changes it by +0.01 eV. The numerical error is about ±0.08 eV, mostly from the k-mesh."], "on_the_method": {"caveats": ["The numerical error is about ±0.08 eV, mostly from the k-mesh."], "uncertainty_of_the_calculation": {"band gap": "0.08 eV"}}}, "run_times": {"this_calculation": ["G₀W₀@r²SCAN quasiparticle energies with their ground state, 6 runs (2 atoms): from 2 s (2×2×2 k-mesh, 117 bands, 100 eV screening cutoff) to 1.9 min (2×2×2 k-mesh, 1,536 bands, 600 eV screening cutoff) on 4 vCPUs (Intel Xeon), summing to 2.9 min.", "r²SCAN single point with band energies, 2 runs (2 atoms, 6×6×6 k-mesh): 1 s (bands at 4 k-points) and 1 s (bands at 1 k-point) on 4 vCPUs (Intel Xeon).", "r²SCAN+SOC single point with band energies (2 atoms, 6×6×6 k-mesh, with a search for the band edges over many further k-points): 6 s on 4 vCPUs (Intel Xeon).", "Together these used 12 vCPU-minutes."]}}